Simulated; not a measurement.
{"formula": "La2ZnIn2", "space_group": "C2/m", "property": "orbital make-up of the electronic states", "method": {"name": "r²SCAN, with Löwdin's projections of the states", "program": "our DFT code", "known_error": "In our tests on 61 crystals, our DFT code and VASP agreed within 0.05 eV on a centre and 1 point on a share nine times in ten, but another choice of orbitals often changes a share by 10 to 60% of itself, and typically moves a centre by 0.1 eV, or by 0.3 for an early metal's d and 0.7 for a metal's p."}, "notes": ["Our DFT code projects the states on free atoms' orbitals, made orthogonal by Löwdin's method, and our own script averages over energy, so counts and shares are approximate.", "A shell's centre is the mean energy of the middle 80% of its filled states, over all its element's atoms, and its marks are the means around their 10% and 90% points. Its count includes its share of the bonds, so a formally empty shell has one too.", "In our tests against measurement (in arXiv:1505.05245 and arXiv:2007.11150), r²SCAN put the d states of Zn and Cd 1.6 to 3.2 eV too high.", "Energies are from the Fermi level, and states are counted down to −12 eV, or −17 for La 5d, Zn 3d, In 5s and In 5p. A shell may have gaps between its marks, so its centre is a mean and needn't be a level. Weight in a distant band can pull a mark far out, and the centre too.", "Densities of states are of both spins, and are converged to about 5%, except beside narrow peaks and in dips. Those at the Fermi level are averaged over about 0.1 eV, so beside a steep edge they take in its tail.", "The rest of the states lies in shells that aren't named, such as most elements' outer s, or in no orbital, as between the atoms. Most metals' empty p shells aren't projected on, so their neighbours' counts and shares take in part of that weight.", "The d shell of La is wide enough to take in part of the neighbours' states, so its weight in the filled states and at the Fermi level can be too high.", "The f shell of La is empty in the free atom, so its count is mixed in from other states, and its weight in the filled states and at the Fermi level depends much on the projection.", "These states are calculated without spin–orbit coupling, which would split In 5p."], "caution": "The crystal's structure or ground state is in some doubt; see the notes after the results.", "values": {"filled_shells": {"La 5d": {"electrons_per_atom": 2.2, "centre_eV": -1.51, "lower_mark_eV": -5.2, "upper_mark_eV": -0.2}, "La 4f": {"electrons_per_atom": 0.1, "centre_eV": -0.94, "lower_mark_eV": -3.5, "upper_mark_eV": -0.2}, "Zn 3d": {"electrons_per_atom": 9.9, "centre_eV": -7.15, "lower_mark_eV": -7.3, "upper_mark_eV": -7.0}, "In 5s": {"electrons_per_atom": 1.2, "centre_eV": -5.38, "lower_mark_eV": -7.3, "upper_mark_eV": -2.6}, "In 5p": {"electrons_per_atom": 2.4, "centre_eV": -1.55, "lower_mark_eV": -4.8, "upper_mark_eV": -0.3}}, "states_at_the_fermi_level_per_eV_per_atom": 0.5, "mean_states_per_eV_per_atom_in_ranges_from_the_fermi_level": {"−1.5 to 0 eV": 0.87, "−0.3 to 0 eV": 0.82, "0 to 0.3 eV": 0.34, "0 to 1.5 eV": 0.64}, "shares_at_the_fermi_level_percent": {"La 5d": 61, "In 5p": 25, "La 4f": 5, "In 5s": 1, "the rest": 8}, "states_at_the_fermi_level_per_eV_per_atom_of_its_element": {"La 5d": 0.76, "La 4f": 0.063, "Zn 3d": 0.009, "In 5s": 0.016, "In 5p": 0.31}}, "structure": {"cell": {"a": 11.498, "b": 4.836, "c": 11.52, "beta": 117.84}, "sites": [["La", "4i", 0.0226, 0, 0.3377], ["La", "4i", 0.1801, 0, 0.0928], ["Zn", "4i", 0.2732, 0, 0.6525], ["In", "4i", 0.3539, 0, 0.434], ["In", "4i", 0.4876, 0, 0.1254]], "relaxed_in": "r²SCAN", "starting_structure": "a calculated one from the Alexandria database"}, "ground_state": {"method": "r²SCAN", "program": "our DFT code", "energy_above_hull_meV_per_atom": 26, "magnetic_order": "ferromagnetic", "kind_of_order_is_decided_in_this_method": false}, "notes_on_the_results": {"notes": ["Within 1.5 eV of the Fermi level the density of states, per eV and atom and averaged over about 0.1 eV, is highest (1.14) at the upper end of that range. Within 1.5 eV of the Fermi level it is lowest (0.33) at +0.15 eV.", "The remaining notes are on the crystal's structure and ground state.", "The magnetic order is undecided, since a rougher run with opposed spins, which are slight within the atomic spheres, ended near or below parallel spins and wasn't followed up. DFT often gives a metal weak moments that the real one lacks, so this one's may not be real."]}, "run_times": {"this_property": ["Our DFT code, r²SCAN single point with density of states (10 atoms, 8×8×8 k-mesh, 15×15×15 k-mesh for the density of states, spin-polarised): 4.6 min on 16 vCPUs (AMD EPYC)."]}}